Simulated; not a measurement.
{"formula": "La3Pd3Ge", "space_group": "Imm2", "property": "plasma frequency and Fermi velocity", "method": {"name": "r²SCAN", "program": "The DFT code and BoltzTraP2 26.3.1", "known_error": "In our tests on 28 metals, its plasma frequencies missed the measured ones by 13% in the median and were mostly too high, most of all in the magnets Fe and FeSn, at 1.7 and 2.6 times the measured."}, "notes": ["BoltzTraP2 interpolated the bands from 214 irreducible k-points. The sums over the Fermi surface are at 300 K, without spin–orbit coupling. The plasma frequency is Drude's, unscreened. All electrons are taken to have one mean free path λ, which isn't calculated. Correlations that make electrons heavier are left out."], "structure": {"cell": {"a": 4.19, "b": 4.349, "c": 19.058}, "sites": [["La", "2a", 0, 0, 0], ["La", "2a", 0, 0, 0.3626], ["La", "2b", 0, 0.5, 0.1797], ["Pd", "2a", 0, 0, 0.5383], ["Pd", "2a", 0, 0, 0.8368], ["Pd", "2b", 0, 0.5, 0.7479], ["Ge", "2b", 0, 0.5, 0.6175]], "relaxed_in": "r²SCAN", "starting_structure": "a calculated one from the Alexandria database"}, "values": {"plasma_frequency_eV": 2.74, "rms_fermi_velocity_1e5_m_per_s": 3.76, "resistivity_times_mean_free_path_1e-16_ohm_m2": 26.2, "lowest_plasma_frequency_eV": 2.15, "highest_plasma_frequency_eV": 3.03, "resistivity_times_mean_free_path_along_best_axis_1e-16_ohm_m2": 21.1, "resistivity_times_mean_free_path_along_worst_axis_1e-16_ohm_m2": 39.7}, "ground_state": {"method": "r²SCAN", "program": "dft", "energy_above_hull_meV_per_atom": 37, "magnetic_order": "none"}, "notes_on_the_results": {"notes": ["The plasma frequency is 3.03 eV along b, 2.96 along a and 2.15 along c, with a root mean square of 2.74. On their own k-mesh, these sums have 0.51 states per eV and atom at the Fermi level.", "The resistivity times λ is 21.1 × 10⁻¹⁶ Ω m² along b, 23.7 along a and 39.7 along c, with a harmonic mean of 26.2."]}, "run_times": {"this_property": ["r²SCAN single point with band energies (7 atoms, 240 k-points, bands at 82 k-points): 22 s on 4 vCPUs (AMD EPYC).", "r²SCAN single point with band energies, 2 runs (7 atoms, 240 k-points): 18 s (bands at 214 k-points) and 22 s (bands at 320 k-points) on 16 vCPUs (AMD EPYC).", "BoltzTraP2, band interpolation and Boltzmann transport, 2 runs (7 atoms): 3 s (5 bands, 82 irreducible k-points) and 3 s (6 bands, 214 irreducible k-points) on 4 vCPUs (AMD EPYC).", "Together these used 13 vCPU-minutes."]}}